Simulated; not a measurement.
{"material": "amorphous Al₄₈Ge₄₀Zr₁₂ oxide", "nominal_atomic_percent": {"Al": 17.39, "Ge": 14.49, "O": 63.77, "Zr": 4.35}, "how_its_cells_were_made": "The learned potential PET-MAD-S 1.6 cooled 6 melts of about 101 atoms (starting temperature 3200 to 3600 K) at 70 to 79 K/ps, with its pressure corrected to DFT's, to 45% of their starting temperature, and then to 300 K in a few ps. VASP, in r²SCAN+rVV10 without spin, then relaxed each glass's atoms and volume at 0 K. Springs kept the hot anions from pairing. So fast a quench leaves more disorder than a real glass has, and the composition may really crystallise or unmix.", "cell": "Number 4 of 6. One cell's values scatter about the glass's.", "atoms_in_the_cell": {"Al": 16, "Ge": 14, "O": 62, "Zr": 5}, "structure": {"method": "A learned potential's quench, last relaxed in r²SCAN+rVV10 by our DFT code.", "cubic_cell_side_angstrom": 10.493, "positions_angstrom": {"Al": [[0.21, 3.25, 1.98], [9.68, 7.6, 10.02], [1.92, 3.97, 3.96], [4.48, 5.06, 9.96], [7.42, 1.11, 1.82], [2.57, 5.74, 1.76], [7.29, 8.9, 0.09], [3.07, 2.79, 7.66], [3.46, 9.56, 4.71], [7.88, 4.18, 0.66], [8.7, 1.74, 5.94], [6.86, 10.45, 8.29], [4.66, 8.17, 10.03], [1.24, 7.78, 3.7], [2.21, 1.36, 3.35], [5.29, 4.42, 7.14]], "Ge": [[6.04, 2.49, 9.98], [8.25, 5.46, 8.35], [9.9, 4.3, 5.99], [9.62, 9.49, 2.37], [5.86, 6.41, 1.99], [4.83, 0.54, 1.38], [4.22, 6.56, 4.72], [6.43, 10.3, 5.31], [1.13, 0.83, 6.15], [2.77, 10.22, 8.61], [9.56, 9.95, 8.05], [1.88, 6.46, 9.59], [0.98, 8.05, 7.03], [8.02, 4.5, 3.55]], "O": [[4.15, 8.16, 5.59], [3.3, 2.77, 3.77], [2.92, 7.62, 10.49], [7.05, 1.46, 5.19], [5.59, 6.9, 3.65], [4.62, 3.09, 6.23], [6.93, 4.7, 7.56], [1.84, 9.71, 7.04], [8.2, 6.92, 9.34], [5.89, 9.83, 6.9], [9.82, 8.75, 6.6], [6.15, 8.94, 9.18], [4.26, 3.97, 8.52], [4.61, 1.88, 0.26], [3.06, 5.61, 3.83], [9.46, 2.98, 7.12], [0.72, 10.07, 2.07], [6.48, 1.65, 8.58], [8.84, 4.29, 9.6], [1.5, 7.17, 2.05], [3.53, 1.19, 8.19], [3.21, 0.52, 2.2], [0.29, 6.32, 10.23], [4.92, 6.58, 9.09], [1.29, 7.48, 5.41], [7.39, 9.12, 4.5], [4.82, 0.2, 4.65], [6.37, 3.95, 3.87], [4.78, 5.89, 6.27], [9.97, 8.34, 3.66], [8.25, 0.35, 7.11], [3.83, 8.85, 8.47], [8.56, 5.97, 4.31], [8.79, 3.44, 4.86], [7.49, 2.41, 0.64], [6.63, 10.38, 0.87], [5.85, 1.42, 2.62], [1.9, 10.18, 10.09], [4.3, 9.47, 0.73], [9.02, 3.85, 2.17], [6.12, 4.25, 10.28], [4.42, 5.62, 1.38], [8.7, 0.41, 2.68], [9.46, 5.72, 7.01], [2.85, 8.59, 3.41], [0.85, 2.42, 3.38], [0.08, 8.59, 8.83], [6.11, 7.68, 0.83], [8.33, 9.92, 9.35], [1.47, 4.48, 2.27], [7.17, 7.44, 6.71], [7.3, 5.42, 1.89], [8.93, 8.51, 0.95], [2.68, 5.13, 10.39], [10.1, 0.85, 5.37], [1.61, 3.46, 8.53], [1.9, 6.77, 7.86], [0.22, 0.83, 8.09], [2.12, 0.22, 4.72], [0.1, 2.45, 0.47], [2.0, 2.3, 6.29], [0.88, 4.64, 5.22]], "Zr": [[2.33, 9.16, 1.31], [8.52, 7.68, 5.31], [10.47, 2.72, 9.05], [5.33, 7.77, 7.38], [5.2, 2.46, 4.42]]}}, "density": {"method": "The volume that VASP's r²SCAN+rVV10 gave after the learned potential's quench.", "known_error": "It was 4% from the measured density (root mean square) in 45 oxide glasses and dense films.", "g_per_cm3": 4.16}, "thermal_conductivity": {"method": "Calculated by the harmonic theory of Allen and Feldman, in r²SCAN+rVV10 without spin, by our plane-wave PAW DFT code. That relaxed the cell's atoms again at its volume, to 0.003 eV/Å, and found its force constants by perturbation theory, at 500 eV and Γ. They were interpolated to 4×4×4 wavevectors, with the long-ranged forces of the Born charges. A mode's diffusivity sums its couplings to the others by the heat flux, and we gave that sum's delta function a Gaussian's standard deviation of 1.4 meV, which is four spacings of the lower half of the modes. The modes have Bose–Einstein statistics, and the structure is frozen at every temperature. Anharmonicity, the long free paths of sound waves, any electrons' heat and a film's interfaces are left out.", "known_error": "It usually reads low, and it failed its check on films. For about 55 bulk oxide glasses at room temperature, it gave a median 0.8 of the measured value, and 0.65 to 1.1 for eight in ten. About a quarter of those were measured as diffusivities, which we multiplied by our own heat capacities. For 19 oxide and nitride films the median was 0.8 too, but that range was 0.5 to 1.6, and it predicted the changes between one laboratory's films no better than assuming none. In–Zn and In–Ga–Zn oxides read 0.45 to 0.75, and no oxide of Hf or Zr could be checked. Other temperatures are nearly unchecked, and the cold values can be much lower still, as Si₃N₄'s was at 100 K.", "at_300_k_w_per_m_k": 0.918, "along_x_y_and_z_at_300_k_w_per_m_k": [0.935, 0.84, 0.977], "by_temperature_w_per_m_k": {"100 K": 0.437, "150 K": 0.621, "200 K": 0.752, "250 K": 0.848, "300 K": 0.918, "400 K": 1.01, "500 K": 1.06, "600 K": 1.09}}, "dielectric_response": {"method": "Perturbation theory in r²SCAN+rVV10 by our DFT code, on a shifted 2×2×2 mesh, with the ions' part from the harmonic modes at Γ. One soft mode can dominate that part in a cell.", "known_error": "These weren't themselves checked against measurements. In 356 oxide cells both constants were a median 2% above those of a method in VASP, whose static constant erred by about 25% against measured oxides. That one was 1.6 to 1.8 times too high for five of nine films with much La or Zr, and only 0.4 to 0.6 of the four highest measured constants, those of Nb₂O₅, SrTa₂O₆, LaLuO₃ and a bismuth borate.", "electronic_dielectric_constant": 3.24, "static_dielectric_constant": 10.5, "mean_born_charges_e": {"Al": 2.95, "Ge": 3.45, "O": -1.92, "Zr": 4.71}}, "run_times": ["r²SCAN+rVV10 relaxation, perturbation theory with a field and Allen–Feldman sums in our DFT code (97 atoms): 440 s on 16 vCPUs (AMD EPYC)."]}